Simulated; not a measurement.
{"formula": "Fe3Sn2", "space_group": "R-3m", "property": "relaxed structure and ground state", "method": {"name": "AM05", "program": "VASP 6.6.1", "in_general": "The crystal is relaxed with density functional theory in VASP, a plane-wave PAW code, using AM05, a GGA functional, with spin. DFT starts from a learned potential's guess (PET-MAD or PET-OMat) where that lies near the starting structure, and from the starting structure too where the guess goes far. A few collinear magnetic orders are tried wherever a moment survives, and the relaxation keeps the starting symmetry unless such an order lowers it. All this is at 0 K, for perfectly ordered crystals, without zero-point energy, spin–orbit coupling, a Hubbard U or long-range dispersion forces. VASP gives the energies, forces and stresses, and our own optimiser moves the atoms and the cell, with the stress corrected for the finite cutoff."}, "structure": {"cell": {"a": 5.239, "c": 19.4}, "sites": [["Fe", "18h", 0.1599, 0.8401, 0.447], ["Sn", "6c", 0, 0, 0.105], ["Sn", "6c", 0, 0, 0.3309]], "relaxed_in": "AM05", "starting_structure": "a calculated one from the Materials Project", "before_relaxation": {"space_group": "R-3m", "cell": {"a": 5.327, "c": 20.003}, "sites": [["Fe", "18h", 0.1595, 0.8405, 0.4469], ["Sn", "6c", 0, 0, 0.1046], ["Sn", "6c", 0, 0, 0.3303]]}}, "values": {"volume_Å3_per_atom": 15.37, "density_g_per_cm3": 8.75, "formation_energy_eV_per_atom": -0.012, "band_gap_eV": 0.0, "magnetic_order": "ferromagnetic", "net_spin_moment_μB_per_formula_unit": 5.93, "largest_atomic_spin_moment_μB": 2.05}, "notes_on_the_results": {"notes": ["Relaxed Fe₃Sn₂: space group R-3m, 10 atoms in the primitive cell, 15.37 Å³ per atom, 8.75 g/cm³", "Neighbours: Fe has 6 Fe (2 at 2.51, 2 at 2.52 and 2 at 2.73 Å) and 5 Sn at 2.63 to 2.73 Å. Sn1 has 9 Fe (6 at 2.63 and 3 at 2.73 Å). Sn2 has 6 Fe (3 at 2.67 and 3 at 2.68 Å) and 3 Sn at 3.03 Å.", "Formation energy: −0.012 eV per atom, from hcp Fe (space group P6_3/mmc, antiferromagnetic in AM05, unlike the real metal; AM05 puts this form 46 meV per atom lower than bcc Fe) and grey Sn (space group Fd-3m).", "Magnetism: ferromagnetic, with a net moment of 5.93 μB per formula unit (μ₀M = 0.900 T). The moments within atomic spheres, whose radii are about 0.4 of each atom's shortest bond and so grow with it, are Fe 2.05, Sn1 −0.07, Sn2 −0.05 μB.", "This is the lowest state found from 16 collinear starts. On the structure relaxed from parallel spins, rougher runs with fewer k-points give the states these energies in meV per Fe, by the share of Fe–Fe pairs that are opposed: parallel, 0; none at 2.52 Å, none at 2.73 Å and all at 4.41 Å, +13.1; none at 2.52 Å, 2/3 at 2.73 Å and 1/3 at 4.41 Å, +78; none at 2.52 Å, 2/3 at 2.73 Å and 2/3 at 4.41 Å, +91. With each relaxed and with the full k-points, the best other state lies 11.4 meV per Fe higher. The list leaves out further states, from +113 up.", "Band gap (AM05): none, so it is a metal. The density of states at the Fermi level, averaged over about 0.1 eV, is 0.56 per eV per atom. Its spin polarisation is 18%, in favour of the majority spin."]}, "run_times": {"this_calculation": ["VASP, AM05 single point, 13 runs (10 atoms): from 47 s (36 k-points, spin-polarised, light settings) to 76 min (196 k-points, spin-polarised, light settings) on 16 vCPUs, summing to 1.8 h.", "VASP, AM05 single point, 8 runs (20 atoms, spin-polarised): from 4.0 min (98 k-points, light settings) to 11 min (169 k-points) on 32 vCPUs, summing to 60 min.", "The learned potential PET-OMat, finite-difference Hessian to precondition DFT's relaxation, 3 runs: from 8 s to 10 s (both of those: 10 atoms) on 4 vCPUs, summing to 27 s.", "VASP, AM05 relaxation, 2 runs (10 atoms, 196 k-points, spin-polarised): 8.8 min (4 steps) and 31 min (5 steps) on 16 vCPUs (AMD EPYC).", "VASP, AM05 relaxation (20 atoms, 100 k-points, spin-polarised, 3 steps): 13 min on 32 vCPUs (AMD EPYC).", "VASP, AM05 single point with band energies (10 atoms, 338 k-points, bands at 90 k-points, spin-polarised): 7.4 min on 16 vCPUs (Intel Xeon).", "Together these used 80 vCPU-hours."]}}